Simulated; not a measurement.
{"formula": "HfB2O5", "space_group": "P2_1/c", "property": "electric field gradients and quadrupole couplings", "method": {"name": "r²SCAN", "program": "dft", "known_error": "In our tests on 74 crystals, 83 quadrupole couplings of various elements lay typically 10% from the measured ones, and within 25% four times in five, though small ones can be far off."}, "notes": ["The gradients are for atoms at rest. Vzz is the tensor's principal value of largest size. A coupling is the size of eQVzz/h, for the isotope's tabulated quadrupole moment Q (Stone, IAEA, INDC(NDS)-0833, 2021). A site's number counts its element's sites in the structure's order.", "Spin–orbit coupling is left out, which can move the gradients at and beside Hf. In our tests it moved some heavy elements' by next to nothing, and Bi's in Bi₂Se₃ by over half.", "The remaining notes are on the crystal's structure and ground state.", "The gap in r²SCAN is typically 20 to 30% too narrow, by our tests."], "caution": "Some of these results are doubtful; see the notes after them.", "values": {"sites": {"Hf": {"Vzz_1e21_V_per_m2": 20.5, "asymmetry": 0.71, "isotope": "177Hf", "quadrupole_coupling_size_MHz": 1671, "highest_NQR_line_MHz": 339}, "B1": {"Vzz_1e21_V_per_m2": 0.63, "asymmetry": 0.89, "Vzz_axis": "towards a neighbouring O", "isotope": "11B", "quadrupole_coupling_size_MHz": 0.616, "highest_NQR_line_MHz": 0.347}, "B2": {"Vzz_1e21_V_per_m2": 0.37, "asymmetry": 0.96, "Vzz_axis": "at 89° to its shortest bond (to O)", "isotope": "11B", "quadrupole_coupling_size_MHz": 0.359, "highest_NQR_line_MHz": 0.205}, "O1": {"Vzz_1e21_V_per_m2": -7.37, "asymmetry": 0.69, "isotope": "17O", "quadrupole_coupling_size_MHz": 4.56, "highest_NQR_line_MHz": 1.27}, "O2": {"Vzz_1e21_V_per_m2": -7.48, "asymmetry": 0.93, "isotope": "17O", "quadrupole_coupling_size_MHz": 4.63, "highest_NQR_line_MHz": 1.24}, "O3": {"Vzz_1e21_V_per_m2": 5.35, "asymmetry": 0.83, "isotope": "17O", "quadrupole_coupling_size_MHz": 3.31, "highest_NQR_line_MHz": 0.901}, "O4": {"Vzz_1e21_V_per_m2": -8.94, "asymmetry": 0.71, "isotope": "17O", "quadrupole_coupling_size_MHz": 5.53, "highest_NQR_line_MHz": 1.54}, "O5": {"Vzz_1e21_V_per_m2": -9.07, "asymmetry": 0.71, "isotope": "17O", "quadrupole_coupling_size_MHz": 5.61, "highest_NQR_line_MHz": 1.56}}}, "structure": {"cell": {"a": 4.384, "b": 6.906, "c": 8.97, "beta": 90.72}, "sites": [["Hf", "4e", 0.0012, 0.1123, 0.1707], ["B", "4e", 0.4643, 0.0869, 0.6664], ["B", "4e", 0.4727, 0.7293, 0.5764], ["O", "4e", 0.2132, 0.5903, 0.8206], ["O", "4e", 0.2315, 0.5971, 0.532], ["O", "4e", 0.3051, 0.1551, 0.8082], ["O", "4e", 0.3294, 0.6047, 0.1503], ["O", "4e", 0.3471, 0.2217, 0.5547]], "relaxed_in": "r²SCAN", "starting_structure": "a calculated one from the Materials Project"}, "ground_state": {"method": "r²SCAN", "program": "dft", "energy_above_hull_meV_per_atom": 0, "magnetic_order": "none"}, "notes_on_the_results": {"notes": ["By Löwdin's projections, B1's p orbital along the axis of Vzz holds 0.57 electrons, and the two across it 0.61 each on average; B2's p orbital along the axis of Vzz holds 0.57 electrons, and the two across it 0.60 each on average. These counts move charge from anions to cations, so they compare only between sites with like neighbours, and to about 0.03 electron. In our tests an imbalance of under 0.2 electron followed the gradient poorly.", "Where the asymmetry is near 1, Vzz's sign and axis say little."]}, "run_times": {"this_property": ["r²SCAN single point with electric field gradients (32 atoms, 144 k-points): 12 s on 16 vCPUs (AMD EPYC).", "r²SCAN single point (32 atoms, 144 k-points): 10 s on 16 vCPUs (AMD EPYC).", "Together these used 5.9 vCPU-minutes."]}}